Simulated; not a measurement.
{"formula": "Y4Ru3Ga", "space_group": "P4/mmm", "property": "relaxed structure and formation energy", "method": {"name": "r²SCAN", "program": "dft", "known_error": "On alloys and other crystals with few anions or none in our tests, it missed measured formation enthalpies by 0.05 eV per atom and volumes by 1.5% on average. Its competing phases and elements may have used any of our builds. Put on one zero, their energies agreed within 0.13 meV per atom in nine of ten, but about one magnetic run in fifty ended in another state."}, "notes": ["A learned potential took the relaxation's first steps, and DFT finished it. No distortion of lower symmetry was looked for, except any that an order of spins or orbitals brings, so the crystal may be unstable against one.", "The hull is built from a list of measured and predicted phases of these elements, in the same method. Most of those were relaxed by a learned potential and then loosely by DFT, which in a few left the potential's cell as it was.", "In our tests the cohesive energies of 22 transition metals missed by 0.4 eV per atom on average, and a compound carries its elements' errors in proportion.", "The states at the Fermi level are averaged over about 0.1 eV.", "A label such as Ru1 counts that element's sites, in the structure's order.", "The formation energy is relative to hcp Y (ferromagnetic in r²SCAN, unlike the real metal; the moments lower that metal by about 40 meV per Y atom), hcp Ru and α-Ga.", "Our list of phases has no other structure of this formula, so none was compared."], "structure": {"cell": {"a": 4.844, "c": 6.93}, "sites": [["Y", "4i", 0, 0.5, 0.241], ["Ru", "1a", 0, 0, 0], ["Ru", "1b", 0, 0, 0.5], ["Ru", "1c", 0.5, 0.5, 0], ["Ga", "1d", 0.5, 0.5, 0.5]], "relaxed_in": "r²SCAN", "before_relaxation": {"source": "a calculated one from the Alexandria database", "space_group": "P4/mmm", "cell": {"a": 4.874, "c": 6.962}, "sites": [["Y", "4i", 0, 0.5, 0.241], ["Ru", "1a", 0, 0, 0], ["Ru", "1b", 0, 0, 0.5], ["Ru", "1c", 0.5, 0.5, 0], ["Ga", "1d", 0.5, 0.5, 0.5]]}}, "values": {"formation_energy_eV_per_atom": -0.408, "energy_above_hull_meV_per_atom": 46, "cohesive_energy_eV_per_atom": 5.18, "band_gap_eV": 0.0, "states_at_fermi_level_per_eV_per_atom": 0.57, "unenhanced_sommerfeld_coefficient_mJ_per_K2_per_mol_of_atoms": 1.34, "density_g_per_cm3": 7.44, "volume_Å3_per_atom": 20.33, "magnetic_order": "none", "dimensions_of_bonding": 3, "is_polar": false, "nearest_neighbours_Å": {"Y–Ru": 2.94, "Y–Ga": 3.01}, "neighbours": {"Y": "6 Ru (4 at 2.94 and 2 at 3.01 Å), 2 Ga at 3.01 Å and 6 Y (1 at 3.34, 4 at 3.43 and 1 at 3.59 Å)", "Ru1": "8 Y at 2.94 Å and 6 Ru (4 at 3.43 and 2 at 3.47 Å)", "Ru2": "8 Y at 3.01 Å, 4 Ga at 3.43 Å and 2 Ru at 3.47 Å", "Ru3": "8 Y at 2.94 Å, 4 Ru at 3.43 Å and 2 Ga at 3.47 Å", "Ga": "8 Y at 3.01 Å and 6 Ru (4 at 3.43 and 2 at 3.47 Å)"}, "lowest_mixture_of_other_formulas": [{"formula": "Y5Ru3Ga2", "space_group": "I2_13", "share_of_atoms": 0.625, "formation_energy_eV_per_atom": -0.531, "structure_is_by_analogy": true}, {"formula": "Y3Ru2", "space_group": "I4/mmm", "share_of_atoms": 0.234, "formation_energy_eV_per_atom": -0.331, "structure_is_by_analogy": true}, {"formula": "YRu2", "space_group": "P6_3/mmc", "share_of_atoms": 0.141, "formation_energy_eV_per_atom": -0.314, "structure_is_from": "the Materials Project"}], "energy_above_that_mixture_meV_per_atom": 46}, "notes_on_the_results": {"notes": ["No lower state came from starting with parallel or opposed spins."]}, "run_times": {"relaxation_and_ground_state": ["The learned potential PET-MAD, first guess at the structure, which DFT may not use (8 atoms): 12 s on 4 vCPUs (Intel Xeon).", "r²SCAN single point, 11 runs: from 5 s (8 atoms, 200 k-points, light settings) to 22 s (16 atoms, 100 k-points, spin-polarised, light settings) on 4 vCPUs, summing to 2.3 min.", "r²SCAN single point (16 atoms, 96 k-points, spin-polarised, light settings): 10 s on 16 vCPUs (AMD EPYC).", "r²SCAN relaxation (8 atoms, 256 k-points, 4 steps): 22 s on 4 vCPUs (AMD EPYC).", "r²SCAN relaxation (8 atoms, 500 k-points, 4 steps): 9 s on 16 vCPUs (AMD EPYC).", "r²SCAN single point with band energies (8 atoms, 256 k-points, bands at 149 k-points): 18 s on 4 vCPUs (AMD EPYC).", "Together these used 18 vCPU-minutes."]}}